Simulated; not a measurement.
{"formula": "MnAl2H5", "space_group": "I4mm", "property": "spin–orbit splittings at the band edges", "method": {"name": "r²SCAN with spin–orbit coupling", "program": "dft", "known_error": "In our tests on 11 semiconductors with no atom heavier than tellurium, r²SCAN's split-off energies were typically 5% under the measured ones (in Carrier and Wei, arXiv:cond-mat/0403409), while its gaps are usually too narrow, and its spin splittings have had only one test against measurement (Sakano et al., arXiv:1205.3005)."}, "notes": ["The bands, and so the gap, were made self-consistent with spin–orbit coupling, with no atom moved.", "Coordinates of k are in the reciprocal axes of the conventional cell."], "values": {"r²SCAN_gap_without_the_coupling_eV": 0.96, "r²SCAN_gap_with_the_coupling_eV": 0.95, "valence_top_at": "Γ", "conduction_bottom_at": "near k = (0.5, 0.13, 0.49)", "valence_spin_splitting_meV": 0, "valence_spin_splitting_coefficient_α_eV_Å": 0.08, "conduction_spin_splitting_meV": 12}, "structure": {"cell": {"a": 4.157, "c": 6.35}, "sites": [["Mn", "2a", 0, 0, 0], ["Al", "4b", 0, 0.5, 0.2446], ["H", "2a", 0, 0, 0.241], ["H", "8c", 0.2356, 0.2356, 0.4904]], "relaxed_in": "r²SCAN", "starting_structure": "a calculated one from the Alexandria database"}, "ground_state": {"method": "r²SCAN", "program": "dft", "energy_above_hull_meV_per_atom": 72, "magnetic_order": "none"}, "notes_on_the_results": {"notes": ["Without the coupling, neither edge is a threefold level that lies clear of the other bands, so no split-off energy is given.", "Spins at the valence edge: the band's two branches lie within 1 meV of each other. Near Γ they part by 2αk, with a linear coefficient α of 0.08 eV Å across [0 0 1] and next to nothing along it. The spins circle round the point at right angles to k, in Rashba's pattern. Their component along any one axis makes up at most 50% of their squared length, with each direction of k weighted by its splitting squared. Rashba's pattern makes up 100% of the spins' squared length, with the same weights.", "Spins at the conduction edge: the band's two branches lie 12 meV apart. The edge lies 0.189 Å⁻¹ from the zone-boundary point k = (0.5, 0, 0.5), where time reversal makes them meet, and 42 meV lower than the band there. That is more than the splitting, so the edge has been moved by something else, and no linear coefficient describes it.", "The remaining notes are on the crystal's structure and ground state.", "At its size, the gap in r²SCAN is typically 20 to 40% too narrow, by our tests, and can be under half the real one."]}, "run_times": {"this_property": ["r²SCAN+SOC single point with band energies (8 atoms, 200 k-points, with a search for the band edges over many further k-points): 10 s on 16 vCPUs (Intel Xeon)."]}}